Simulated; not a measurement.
{"formula": "CsLiLa2Se4", "space_group": "Cmcm", "property": "spin–orbit splittings at the band edges", "method": {"name": "r²SCAN with spin–orbit coupling", "program": "dft", "known_error": "In our tests on 11 semiconductors with no atom heavier than tellurium, r²SCAN's split-off energies were typically 5% under the measured ones (in Carrier and Wei, arXiv:cond-mat/0403409), while its gaps are usually too narrow, and its spin splittings have had only one test against measurement (Sakano et al., arXiv:1205.3005)."}, "notes": ["The bands, and so the gap, were made self-consistent with spin–orbit coupling, with no atom moved.", "The crystal has an inversion, which with time reversal keeps every level twofold, so no band's spins are split.", "Coordinates of k are in the reciprocal axes of the conventional cell.", "The remaining notes are on the crystal's structure and ground state.", "The gap in r²SCAN+rVV10 is typically 20 to 30% too narrow, by our tests."], "values": {"r²SCAN_gap_without_the_coupling_eV": 2.05, "r²SCAN_gap_with_the_coupling_eV": 2.03, "valence_top_at": "near k = (0, 1, 0.38)", "conduction_bottom_at": "zone-boundary point k = (0, 1, 0)", "valence_spin_splitting_meV": 0, "valence_spin_splitting_coefficient_α_eV_Å": 0, "conduction_spin_splitting_meV": 0, "conduction_spin_splitting_coefficient_α_eV_Å": 0}, "structure": {"cell": {"a": 4.414, "b": 14.864, "c": 15.086}, "sites": [["Cs", "4c", 0, 0.106, 0.25], ["Li", "4c", 0, 0.831, 0.25], ["La", "8f", 0, 0.3662, 0.0595], ["Se", "4a", 0, 0, 0], ["Se", "4c", 0, 0.4167, 0.25], ["Se", "8f", 0, 0.2596, 0.608]], "relaxed_in": "r²SCAN+rVV10", "starting_structure": "a calculated one from the Alexandria database"}, "ground_state": {"method": "r²SCAN+rVV10", "program": "dft", "energy_above_hull_meV_per_atom": 0, "magnetic_order": "none"}, "notes_on_the_results": {"notes": ["Without the coupling, neither edge is a threefold level that lies clear of the other bands, so no split-off energy is given."]}, "run_times": {"this_property": ["r²SCAN single point, 2 runs (16 atoms): 21 s (24 k-points) and 43 s (80 k-points) on 4 vCPUs (Intel Xeon).", "r²SCAN single point with band energies (16 atoms, 24 k-points, bands at 60 k-points): 19 s on 16 vCPUs (Intel Xeon).", "r²SCAN single point with band energies, 2 runs (16 atoms, 24 k-points): 33 s (bands at 9 k-points) and 43 s (bands at 20 k-points) on 4 vCPUs (Intel Xeon).", "r²SCAN+SOC single point with band energies (16 atoms, 24 k-points, with a search for the band edges over many further k-points): 45 s on 16 vCPUs (Intel Xeon).", "Together these used 26 vCPU-minutes."]}}